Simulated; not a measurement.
{"material": "amorphous SiO₂/largely crystalline HfO₂ with an oxide layer of 75% In and 25% V", "family": "dipole layers between amorphous silica and largely crystalline hafnia", "design": {"dopant": "In", "codopant": "V", "share": 25}, "added_cations_1e14_per_cm2": {"In": 5.44, "V": 1.81}, "method": "Learned potentials made this structure. NEP89 quenched the two films, and PET-MAD relaxed them, and then, with every mass set to 25 u, melted the middle of the stack at 5000 K, held it at 3200 K for 4.5 ps, cooled it to 1400 K in 9 ps and then to 100 K, and relaxed it. r²SCAN at 500 eV (PAW, Γ point, dipole correction) then relaxed it for up to 12 steps, towards 0.12 eV/Å. Atoms tagged 0 stayed where the potentials put them, and those tagged 2 moved as one body. The undoped stacks' and crystalline oxides' values were calculated beforehand in the DFT code, with the same PAW files. A threshold shift is the vacuum step of a blank, which is the same stack with a layer of HfO₂, less this stack's.", "check_against_measurements": "This method missed its check: for six elements, differences between mean shifts were 0.32 V off, where 0.25 was allowed and predicting no change gives 0.44. That supports a large change's direction, and not its size. The other quantities are unchecked. No measured shift was compared for In. No measured shift was compared for V.", "limits": "There is no silicon channel, gate metal or fixed charge, and the layer was put at the interface by hand. The potentials have no explicit long-range electrostatics. PET-MAD's energies favour large dipoles more than r²SCAN's do, so it probably exaggerates differences between layers. The slab's free faces can set its gap. The melt's height is fixed by an assumed volume for each oxide, which the added thickness mostly repeats.", "note": "This is one small glass. Its step scatters from glass to glass by 0.6 to 1.2 V, depending on the layer, so only the mean of many is a prediction. A state's shares are as the DFT code divides it among the atoms, and another division would give other shares.", "zero_of_the_shifts": "The blank only adds HfO₂ to HfO₂, which should shift nothing, yet its vacuum step lies 0.26 ± 0.05 V from that of the stack with no layer, for an unknown cause. So the zero of these shifts is unsure by about that much, and those from the blank were mostly more negative than the measured ones. This layer's mean shift is negative from the blank and positive from the stack with no layer, so the calculation doesn't show which way it moves a threshold.", "threshold_shift_of_all_cells_V": {"mean": -0.093, "standard_error": 0.066, "cells": 123, "mean_from_the_stack_with_no_layer": 0.174}, "r2SCAN": {"vacuum_step_hafnia_less_silica_eV": -2.679, "slab_gap_eV": 1.565, "highest_filled_state_shares": {"Si": 0.02, "O": 0.95, "Hf": 0.0, "In": 0.02, "V": 0.0}, "lowest_empty_state_shares": {"Si": 0.0, "O": 0.29, "Hf": 0.05, "In": 0.01, "V": 0.65}, "threshold_shift_V": 1.152, "largest_force_left_eV_per_angstrom": 0.09, "dopants": {"In": {"effective_coordination_number": 4.87, "oxygen_bond_angstrom": 2.127, "share_of_its_oxygens_on_Si": 0.68, "share_of_its_oxygens_on_Hf": 0.28}, "V": {"effective_coordination_number": 3.76, "oxygen_bond_angstrom": 1.728, "share_of_its_oxygens_on_Si": 0.38, "share_of_its_oxygens_on_Hf": 0.38}}, "Si_O_Si_bridges": 38, "oxygens_on_one_Si": 21, "O_O_bonds": 0}, "structure_from_the_learned_potentials": {"cell_angstrom": [10.5, 10.5, 30.0], "elements": "Si Si O O Si O Si O Si Si O O O O O O Si O O Si O O Si O O O O O Si O O O O Si O O Si Si O O Si O Si Si O O Si Si O O O O O O Si O O O O O O O Si O O Si O Si Si O O Si O O O Hf Hf O Hf Hf O Hf Hf O O O O O O Hf O O O O O O O O O Hf Hf O O O Hf Hf O O O Hf O O O O Hf O Hf O O Hf Hf O Hf Hf Hf Hf O O O O O Hf O Hf O O O O O Hf O O O Hf O O O O O In V O In In O In In O O In O O V O O O", "tags": "1010111100011110001000011011000000011001111000111010100111000110000100011122122211121221221112212221211211121222212111221211212111222211212111221111111111111111111111", "positions_angstrom": [[10.222, 5.106, 11.014], [3.743, 7.962, 6.513], [1.429, 10.288, 15.27], [6.683, 7.696, 8.408], [0.863, 9.983, 16.717], [1.326, 7.983, 9.76], [9.534, 9.817, 12.451], [2.736, 5.665, 9.589], [7.82, 4.75, 7.566], [2.595, 2.684, 7.842], [5.491, 1.182, 6.679], [8.597, 0.625, 12.412], [2.546, 6.752, 13.529], [3.555, 8.995, 14.708], [3.814, 8.604, 12.041], [7.615, 5.301, 9.084], [2.109, 6.927, 8.822], [10.08, 1.79, 8.678], [6.496, 6.395, 10.935], [6.416, 6.373, 9.292], [4.412, 10.348, 8.641], [3.906, 3.559, 8.161], [4.159, 0.345, 7.105], [5.952, 9.502, 10.476], [8.906, 8.766, 13.51], [9.396, 4.462, 7.402], [5.144, 7.151, 13.855], [4.538, 0.754, 11.186], [6.806, 7.455, 6.796], [1.114, 6.364, 7.69], [6.284, 1.548, 9.176], [2.072, 2.208, 9.278], [2.573, 7.153, 5.66], [4.028, 4.717, 9.282], [5.128, 5.672, 8.629], [0.264, 4.145, 9.829], [10.198, 8.045, 9.915], [6.64, 1.864, 7.61], [7.368, 5.939, 6.54], [0.786, 5.135, 12.275], [1.335, 0.699, 13.898], [9.739, 10.194, 16.777], [6.774, 2.887, 14.487], [9.496, 8.738, 6.868], [3.752, 9.564, 6.213], [1.523, 3.654, 7.169], [3.691, 7.921, 13.561], [0.541, 2.517, 9.801], [4.314, 3.898, 10.653], [0.493, 5.216, 5.473], [7.908, 3.482, 13.54], [6.892, 3.44, 7.333], [2.211, 1.121, 19.923], [9.544, 8.254, 8.429], [1.056, 6.641, 6.098], [9.841, 6.569, 10.485], [9.679, 9.15, 10.938], [0.41, 2.049, 11.297], [3.296, 7.754, 8.077], [2.926, 1.389, 6.952], [8.011, 1.134, 7.213], [0.443, 2.012, 14.212], [1.796, 5.286, 13.545], [10.473, 7.84, 5.916], [5.292, 7.533, 6.18], [9.605, 1.288, 7.184], [10.063, 10.273, 6.803], [5.385, 0.372, 9.782], [0.107, 3.94, 6.465], [7.954, 8.522, 6.326], [10.096, 2.412, 6.076], [4.986, 9.682, 11.785], [7.675, 6.311, 13.354], [0.664, 6.047, 20.796], [1.844, 4.059, 22.71], [8.564, 0.558, 24.092], [3.336, 1.613, 18.027], [4.562, 7.564, 22.517], [3.317, 0.56, 24.102], [5.978, 2.31, 22.991], [8.403, 7.194, 18.662], [1.422, 7.488, 19.178], [0.277, 1.523, 19.199], [9.814, 4.062, 22.506], [4.728, 0.834, 19.319], [9.813, 0.561, 22.51], [4.613, 2.314, 24.468], [5.447, 9.336, 20.819], [4.563, 0.564, 22.514], [0.73, 5.81, 22.992], [7.197, 7.34, 16.265], [8.331, 3.959, 18.814], [8.978, 0.852, 19.496], [9.812, 7.561, 22.507], [1.843, 7.562, 22.712], [3.09, 4.246, 13.508], [9.861, 2.313, 24.466], [7.421, 9.311, 24.516], [7.42, 5.806, 24.521], [7.112, 0.401, 19.929], [5.978, 9.31, 22.994], [7.919, 9.252, 20.79], [5.819, 9.851, 13.114], [2.17, 2.31, 24.527], [10.222, 4.578, 19.798], [7.167, 3.286, 17.348], [7.66, 2.058, 15.67], [2.171, 9.311, 24.526], [3.218, 6.34, 19.4], [3.315, 7.56, 24.104], [7.092, 0.56, 22.7], [4.563, 4.068, 22.516], [1.843, 0.56, 22.714], [0.161, 3.166, 18.069], [0.73, 2.31, 22.995], [6.972, 1.497, 18.036], [8.983, 7.676, 20.625], [7.056, 9.494, 18.173], [9.862, 9.306, 24.466], [8.567, 7.557, 24.093], [6.998, 4.252, 20.375], [7.42, 2.308, 24.515], [3.629, 0.034, 20.718], [4.653, 7.488, 20.388], [0.729, 9.31, 22.995], [4.202, 5.258, 18.047], [7.093, 4.06, 22.701], [6.219, 4.044, 15.609], [5.792, 5.825, 20.878], [2.964, 8.71, 20.209], [7.09, 7.558, 22.708], [3.315, 4.06, 24.103], [9.862, 5.808, 24.463], [8.566, 4.058, 24.091], [3.752, 5.659, 16.262], [0.662, 5.757, 18.289], [4.612, 5.811, 24.478], [2.994, 3.608, 17.918], [2.17, 5.811, 24.523], [7.834, 0.214, 16.632], [1.313, 8.637, 17.53], [8.539, 5.548, 20.698], [4.614, 9.313, 24.472], [5.976, 5.808, 22.999], [5.779, 4.103, 18.581], [4.273, 1.221, 16.466], [2.901, 1.122, 13.471], [8.804, 4.468, 11.535], [5.533, 7.074, 18.512], [7.019, 8.318, 14.06], [7.234, 5.263, 12.207], [0.591, 10.19, 12.86], [4.734, 5.229, 14.487], [4.604, 0.258, 14.693], [0.969, 5.052, 14.918], [9.514, 2.403, 12.756], [1.248, 4.411, 16.767], [5.494, 2.119, 13.865], [6.602, 9.869, 15.475], [3.947, 2.678, 12.281], [0.37, 2.857, 20.659], [0.159, 8.64, 20.196], [7.05, 7.761, 17.834], [5.79, 4.534, 12.785], [1.491, 0.761, 17.605], [6.62, 2.3, 20.839]]}, "structure_after_r2SCAN": {"cell_angstrom": [10.5, 10.5, 30.0], "elements": "Si Si O O Si O Si O Si Si O O O O O O Si O O Si O O Si O O O O O Si O O O O Si O O Si Si O O Si O Si Si O O Si Si O O O O O O Si O O O O O O O Si O O Si O Si Si O O Si O O O Hf Hf O Hf Hf O Hf Hf O O O O O O Hf O O O O O O O O O Hf Hf O O O Hf Hf O O O Hf O O O O Hf O Hf O O Hf Hf O Hf Hf Hf Hf O O O O O Hf O Hf O O O O O Hf O O O Hf O O O O O In V O In In O In In O O In O O V O O O", "tags": "1010111100011110001000011011000000011001111000111010100111000110000100011122122211121221221112212221211211121222212111221211212111222211212111221111111111111111111111", "positions_angstrom": [[10.161, 5.154, 10.929], [3.743, 7.962, 6.513], [1.214, 10.486, 15.238], [6.683, 7.696, 8.408], [0.45, 10.262, 16.604], [1.31, 7.955, 9.782], [9.382, 9.912, 12.355], [2.731, 5.658, 9.583], [7.82, 4.75, 7.566], [2.595, 2.684, 7.842], [5.491, 1.182, 6.679], [8.455, 0.722, 12.219], [2.416, 6.926, 13.46], [3.395, 9.149, 14.722], [3.559, 8.86, 12.013], [7.615, 5.301, 9.084], [2.109, 6.927, 8.822], [10.08, 1.79, 8.678], [6.47, 6.338, 10.954], [6.416, 6.373, 9.292], [4.412, 10.348, 8.641], [3.906, 3.559, 8.161], [4.159, 0.345, 7.105], [5.851, 9.574, 10.557], [8.697, 8.881, 13.406], [9.396, 4.462, 7.402], [4.997, 7.388, 13.669], [4.418, 0.885, 11.112], [6.806, 7.455, 6.796], [1.114, 6.364, 7.69], [6.284, 1.548, 9.176], [2.072, 2.208, 9.278], [2.573, 7.153, 5.66], [4.028, 4.717, 9.282], [5.128, 5.672, 8.629], [0.22, 4.167, 9.78], [10.182, 8.068, 9.904], [6.64, 1.864, 7.61], [7.368, 5.939, 6.54], [0.722, 5.259, 12.165], [1.129, 0.866, 13.842], [9.342, 10.489, 16.565], [6.419, 3.317, 14.265], [9.496, 8.738, 6.868], [3.752, 9.564, 6.213], [1.523, 3.654, 7.169], [3.51, 8.148, 13.506], [0.535, 2.541, 9.78], [4.332, 3.954, 10.683], [0.493, 5.216, 5.473], [7.799, 3.63, 13.463], [6.892, 3.44, 7.333], [1.654, 1.601, 19.808], [9.544, 8.254, 8.429], [1.056, 6.641, 6.098], [9.738, 6.608, 10.436], [9.651, 9.19, 10.899], [0.395, 2.129, 11.297], [3.296, 7.754, 8.077], [2.926, 1.389, 6.952], [8.011, 1.134, 7.213], [0.234, 2.178, 14.152], [1.628, 5.473, 13.477], [10.473, 7.84, 5.916], [5.292, 7.533, 6.18], [9.605, 1.288, 7.184], [10.063, 10.273, 6.803], [5.343, 0.423, 9.784], [0.107, 3.94, 6.465], [7.954, 8.522, 6.326], [10.096, 2.412, 6.076], [4.798, 9.862, 11.779], [7.646, 6.409, 13.336], [0.062, 6.415, 20.686], [1.19, 4.472, 22.565], [7.91, 0.971, 23.947], [2.808, 2.0, 17.86], [3.909, 7.977, 22.372], [2.663, 0.974, 23.956], [5.324, 2.723, 22.846], [7.82, 7.616, 18.514], [0.845, 7.815, 19.095], [-0.31, 1.84, 19.042], [9.161, 4.476, 22.361], [4.15, 1.192, 19.181], [9.16, 0.974, 22.365], [3.959, 2.727, 24.323], [4.85, 9.751, 20.69], [3.909, 0.977, 22.369], [0.077, 6.224, 22.847], [6.661, 7.642, 16.119], [7.804, 4.264, 18.778], [8.337, 1.161, 19.046], [9.158, 7.975, 22.362], [1.19, 7.976, 22.567], [2.894, 4.41, 13.496], [9.208, 2.726, 24.321], [6.768, 9.724, 24.371], [6.767, 6.219, 24.376], [6.434, 0.809, 19.737], [5.324, 9.724, 22.849], [7.335, 9.711, 20.638], [5.592, 10.059, 13.123], [1.517, 2.724, 24.382], [9.62, 4.922, 19.704], [6.693, 3.643, 17.227], [7.315, 2.467, 15.619], [1.518, 9.724, 24.381], [2.647, 6.744, 19.263], [2.662, 7.974, 23.958], [6.439, 0.973, 22.555], [3.909, 4.481, 22.371], [1.189, 0.974, 22.568], [-0.386, 3.483, 17.949], [0.077, 2.723, 22.85], [6.274, 1.901, 17.891], [8.363, 8.117, 20.464], [6.464, 9.882, 18.031], [9.209, 9.72, 24.321], [7.913, 7.97, 23.948], [6.402, 4.669, 20.239], [6.766, 2.721, 24.37], [3.0, 0.442, 20.572], [4.054, 7.908, 20.233], [0.076, 9.723, 22.85], [3.693, 5.657, 17.925], [6.44, 4.474, 22.556], [5.878, 4.394, 15.505], [5.171, 6.237, 20.747], [2.354, 9.119, 20.086], [6.436, 7.972, 22.563], [2.662, 4.473, 23.958], [9.208, 6.221, 24.318], [7.912, 4.471, 23.946], [3.492, 6.112, 16.144], [0.066, 6.077, 18.186], [3.959, 6.224, 24.333], [2.48, 4.012, 17.723], [1.516, 6.224, 24.378], [7.487, 0.67, 16.626], [0.824, 8.915, 17.445], [7.937, 5.983, 20.554], [3.961, 9.726, 24.327], [5.322, 6.221, 22.854], [5.288, 4.56, 18.44], [3.736, 1.542, 16.334], [2.686, 1.256, 13.396], [8.766, 4.508, 11.516], [4.983, 7.508, 18.404], [6.821, 8.575, 14.039], [7.23, 5.301, 12.264], [0.398, 10.309, 12.852], [4.451, 5.546, 14.4], [4.369, 0.474, 14.691], [0.707, 5.34, 14.802], [9.356, 2.494, 12.632], [0.694, 4.734, 16.667], [5.24, 2.281, 13.822], [6.404, 10.225, 15.421], [3.734, 2.785, 12.259], [-0.323, 3.14, 20.552], [-0.424, 9.027, 20.082], [6.472, 8.17, 17.663], [5.75, 4.562, 13.032], [0.994, 1.055, 17.528], [6.006, 2.703, 20.693]]}, "run_times": ["melt and quench of 2 cells with the learned potential PET-MAD, 64 runs (166 atoms): 2,128 to 5,548 s each on 4 vCPUs (AMD EPYC, Intel Xeon).", "r²SCAN relaxation, 127 runs (166 atoms): 118 to 1,987 s each on 16 vCPUs (AMD EPYC, Intel Xeon).", "HSE06 single point, 4 runs (166 atoms): 522 to 996 s each on 16 vCPUs (AMD EPYC, Intel Xeon)."]}